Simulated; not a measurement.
{"formula": "Er2Rh3Si", "space_group": "R-3m", "property": "Bader charges", "method": {"name": "r²SCAN, with Bader's analysis of the density", "program": "our DFT code", "known_error": "In our tests on ten compounds of lanthanides with 4f in the core, our DFT code's charge on the lanthanide was 0.03 to 0.08 e higher than VASP's, and no other element's differed by more."}, "notes": ["A Bader charge is not an oxidation state: in a salt it's usually smaller, and in an alloy it also counts how the atoms share the space.", "Our own script averages the atoms' charges, and gives any maximum of the density on a bond between two like atoms of a non-metal or metalloid to those atoms.", "Electrons between the atoms, as in an electride, count as an atom's unless the density has a maximum there.", "The remaining notes are on the crystal's structure and ground state.", "Er is calculated as trivalent, with its 4f electrons held in the core, so their moment and levels are left out. Its PAW file is pslibrary's, regenerated with an added f projector that was set by agreement with VASP."], "structure": {"cell": {"a": 5.521, "c": 11.462}, "sites": [["Er", "6c", 0, 0, 0.3701], ["Rh", "9d", 0.5, 0, 0.5], ["Si", "3a", 0, 0, 0]], "relaxed_in": "r²SCAN", "starting_structure": "a calculated one from the Materials Project"}, "values": {"mean_charges_e": {"Er": 1.51, "Rh": -1.06, "Si": 0.16}, "mean_basin_volumes_Å3": {"Er": 14.8, "Rh": 19.2, "Si": 13.8}}, "ground_state": {"method": "r²SCAN", "program": "our DFT code", "energy_above_hull_meV_per_atom": 10, "magnetic_order_without_4f_moments": "none"}, "run_times": {"this_property": ["Our DFT code, r²SCAN single point with Bader charges (6 atoms, 10×10×10 k-mesh): 21 s on 4 vCPUs (AMD EPYC)."]}}